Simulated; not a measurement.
{"film": "amorphous In–Ga–Zn oxide (In:Ga:Zn = 1:4:1)", "defect": "one added H", "method": "Plane-wave PAW DFT in VASP 6.6.1, with the potentials In_d, Ga_d_GW, Zn, O and H, at 450 eV, in a periodic amorphous cell of about 72 metal atoms, made self-consistent at the one k-point (¼, ¼, ¼). Each run begins with a rough one in PBEsol, which in a charged cell gives a BRMIX warning, as it starts from neutral atoms. Every run is a single point at a structure that r²SCAN relaxed in our DFT code, in a cell that a learned potential had quenched. A defect's structure is a minimum from a search about one site. It needn't be the lowest there, nor its charge the stable one. The cell has one defect for about 100 O, and a uniform background cancels any charge. Its O are matched to the perfect film's by the least movement, which also names any vacant site, and a distance from the defect is from the nearest of that site and its H. r²SCAN and LAK are meta-GGAs, and HSE06 is a screened hybrid. A hyperfine coupling, as ESR or ENDOR sees it, is between the cell's one unpaired electron and a nucleus, with the atoms at rest, scalar relativity and no spin–orbit coupling. It has an isotropic (Fermi contact) part and a dipolar one, and its principal values include both. The core's polarisation is included for O, and left out for the metals. The nuclear g-factors are 5.586 for ¹H, −0.758 for ¹⁷O, 1.231 for ¹¹⁵In, 1.344 for ⁶⁹Ga and 0.350 for ⁶⁷Zn, from PySCF's table. An atom's spin is that within its own sphere, so the atoms' spins add up to less than one, and H's small sphere holds only about 37% of a neutral H atom's. The spread is the share of the atoms over which the spin lies, by the participation ratio of their spins' sizes. The pattern's standard deviation is that in field of all the ESR lines together, resolved splittings included, from the couplings of all the cell's In, Ga and H, taken as those isotopes, over all directions, at a g of 2 and in a much greater field. It isn't one line's width, and where one nucleus gives most of it, ESR may see separate lines. In, Ga and Zn count as bonded to O within 2.65, 2.35 and 2.5 Å, and to H within 2.45, 2.2 and 2.25, and H to O within 1.3.", "film's_making": "The film is modelled by 8 cubic, periodic and stoichiometric cells of 174 atoms, with no surface and no hydrogen of their own. A learned potential cooled each from a melt, at 10 K/ps from 1,900 to 700 K, at no pressure. r²SCAN relaxed the cells to zero pressure, though a cube keeps a shear stress of about 1 GPa, and aged them: it put a vacancy (neutral, and +2) or a proton at each O, or a hydride beside each metal atom, relaxed, undid that and relaxed again, and kept any form that was over 0.04 eV lower with no O–O or metal–metal bond. A wider search can still find lower ones. A sputtered or ALD film isn't made so, and its structure may differ.", "known_errors": "Such a form is almost never the stable one, and many sites have none. Of about 2,100, 99% lay over the mean of the two neighbouring charges in HSE06, and a neutral H atom by 1.7 to 3.2 eV. In eight small radicals in r²SCAN, each element's largest principal values were on average within 3% of those of PySCF with all electrons. In another, whose spin lies in a p orbital of O, r²SCAN's isotropic part there was 50% too large, and HSE06's 4%. At a Zn with spin in its d shell, the core's term that is left out can exceed the isotropic coupling. In six defects' cells in r²SCAN, four k-points moved the largest isotropic coupling by at most 3%, though in three the gap closed, so a larger cell, which wasn't tried, might not hold the electron so. LAK's and HSE06's values are at r²SCAN's structure, and would differ at their own. No second code has repeated a film.", "lab_check": "Against the largest principal values at ten nuclei, of interstitial Zn in ZnSe, H in CaF₂, muonium in MgO and the radicals ZnH, GaO and InO, HSE06's median miss was 5%, with eight within 30%, which passes our bars of 15% and three quarters. r²SCAN's was 5%, and LAK's 6%. But the only Ga and In among them, in GaO and InO, were 46 and 68% too small in HSE06, 30 and 44% in r²SCAN, and 10 and 12% in LAK. We found no measured coupling of a vacancy, or in a film.", "series": "Hyperfine couplings: added H atoms in amorphous In–Ga–Zn oxide (In:Ga:Zn = 1:4:1)", "cell": {"name": "cell 6, site 145", "atoms_with_no_defect": "In12 Ga48 Zn12 O102", "side_Å": 13.08, "film's_density_g/cm³": 5.53}, "charge": "0", "hydrogen_is": "H on metal", "atoms_within_4_Å_of_the_defect_or_described_below,_by_their_numbers_in_this_cell,_xyz_in_Å": "H 174: 0.00 0.00 0.00; Zn 63: 0.66 0.71 -1.45; Ga 35: -1.94 -0.63 0.61; O 115: 0.04 -1.10 1.93; O 92: 2.13 0.92 -0.04; O 83: -1.40 -1.84 -0.79; O 95: -1.76 0.98 1.56; O 119: -0.36 2.37 -0.96; Ga 23: -0.23 0.64 2.51; O 132: 1.75 -1.31 -1.42; Ga 56: 0.29 -2.47 -1.08; O 82: -0.68 -0.13 -2.78; O 123: -2.75 0.42 -0.82; Ga 15: -2.16 2.15 -0.73; Ga 41: 3.07 -0.62 -0.30; Ga 29: 1.43 -2.30 1.83; Ga 47: -2.36 -0.69 -2.28; O 102: 1.06 1.98 2.51; Ga 53: 2.51 2.01 1.41; O 78: 3.00 -1.42 1.39; O 157: 1.04 -3.43 0.38; O 168: 1.57 1.55 -3.03; O 145: -3.18 -1.52 1.58; Ga 44: 0.73 3.78 -0.49", "electrons": "one fewer than O²⁻, OH⁻, H⁻ and H₂ need, as with a neutral H atom or a hole on O", "spin's_spread": {"r²SCAN": 0.033, "LAK": 0.034, "HSE06": 0.03}, "atom_with_the_most_spin_in_its_sphere": {"r²SCAN": "H 174", "LAK": "H 174", "HSE06": "H 174"}, "nuclei,_which_are_any_H_and_the_atoms_with_the_most_spin_or_contact_density": [{"nucleus": "¹H of atom 174", "neighbours_(and_how_many_O_each_metal_has)": "Zn at 1.75 Å (5 O), Ga at 2.13 Å (4 O); nearest O at 2.22 and 2.32 Å", "spin_in_s,_p_and_d": {"r²SCAN": "0.260 0.001 0.000", "LAK": "0.261 0.001 0.000", "HSE06": "0.279 0.001 0.000"}, "isotropic_coupling_MHz": {"r²SCAN": 1007, "LAK": 1002, "HSE06": 1062}, "principal_values_MHz": {"r²SCAN": [1006, 1006, 1010], "LAK": [1000, 1001, 1006], "HSE06": [1060, 1061, 1065]}}, {"nucleus": "¹⁷O of atom 92", "neighbours_(and_how_many_O_each_metal_has)": "Ga at 1.82 Å (4 O), Ga at 1.85 Å (4 O), Zn at 2.05 Å (5 O)", "from_the_defect_Å": 2.32, "in_the_perfect_film": "Ga at 1.82 Å (4 O), Ga at 1.85 Å (4 O), Zn at 2.02 Å (5 O)", "moved_from_there_Å": 0.18, "spin_in_s,_p_and_d": {"r²SCAN": "0.005 0.081 0.000", "LAK": "0.005 0.086 0.000", "HSE06": "0.005 0.077 0.000"}, "isotropic_coupling_MHz": {"r²SCAN": -40.8, "LAK": -44.3, "HSE06": -39.0}, "principal_values_MHz": {"r²SCAN": [-24.8, -24.9, -72.9], "LAK": [-28.3, -28.6, -76.1], "HSE06": [-23.5, -23.6, -69.8]}}, {"nucleus": "¹⁷O of atom 115", "neighbours_(and_how_many_O_each_metal_has)": "Ga at 1.83 Å (4 O), Ga at 1.86 Å (4 O); H at 2.22 Å", "from_the_defect_Å": 2.22, "in_the_perfect_film": "Ga at 1.82 Å (4 O), Ga at 1.85 Å (4 O)", "moved_from_there_Å": 0.08, "spin_in_s,_p_and_d": {"r²SCAN": "0.004 0.077 0.000", "LAK": "0.004 0.082 0.000", "HSE06": "0.004 0.075 0.000"}, "isotropic_coupling_MHz": {"r²SCAN": -32.7, "LAK": -36.9, "HSE06": -29.5}, "principal_values_MHz": {"r²SCAN": [-17.3, -17.7, -63.2], "LAK": [-21.5, -21.9, -67.4], "HSE06": [-14.4, -14.7, -59.4]}}, {"nucleus": "⁶⁷Zn of atom 63", "neighbours": "O at 2.00, 2.01, 2.05, 2.07 and 2.30 Å; H at 1.75 Å; nearest metal Ga at 2.99 Å", "from_the_defect_Å": 1.75, "in_the_perfect_film": "O at 1.99, 2.01, 2.02, 2.04 and 2.29 Å; nearest metal Ga at 2.97 Å", "moved_from_there_Å": 0.06, "spin_in_s,_p_and_d": {"r²SCAN": "-0.001 0.011 0.072", "LAK": "-0.002 0.009 0.078", "HSE06": "0.001 0.015 0.060"}, "isotropic_coupling_MHz": {"r²SCAN": -7.2, "LAK": -11.7, "HSE06": 0.4}, "principal_values_MHz": {"r²SCAN": [14.7, -15.6, -20.6], "LAK": [11.2, -20.5, -25.9], "HSE06": [-8.0, -12.0, 21.2]}}, {"nucleus": "⁶⁹Ga of atom 23", "neighbours": "O at 1.83, 1.85, 1.86 and 1.86 Å; nearest metal Zn at 2.77 Å", "from_the_defect_Å": 2.6, "in_the_perfect_film": "O at 1.83, 1.85, 1.86 and 1.87 Å; nearest metal Zn at 2.79 Å", "moved_from_there_Å": 0.17, "spin_in_s,_p_and_d": {"r²SCAN": "-0.001 -0.002 0.000", "LAK": "-0.002 -0.003 0.000", "HSE06": "-0.001 -0.003 0.000"}, "isotropic_coupling_MHz": {"r²SCAN": -22.8, "LAK": -26.6, "HSE06": -22.0}, "principal_values_MHz": {"r²SCAN": [-21.9, -22.6, -23.7], "LAK": [-25.7, -26.1, -27.9], "HSE06": [-21.2, -22.0, -22.9]}}, {"nucleus": "⁶⁹Ga of atom 56", "neighbours": "O at 1.83, 1.88, 1.89 and 1.90 Å; nearest metal Zn at 2.94 Å", "from_the_defect_Å": 2.71, "in_the_perfect_film": "O at 1.81, 1.88, 1.88 and 1.90 Å; nearest metal Zn at 2.92 Å", "moved_from_there_Å": 0.07, "spin_in_s,_p_and_d": {"r²SCAN": "-0.001 -0.002 0.000", "LAK": "-0.002 -0.002 0.000", "HSE06": "-0.001 -0.002 0.000"}, "isotropic_coupling_MHz": {"r²SCAN": -23.3, "LAK": -25.8, "HSE06": -24.0}, "principal_values_MHz": {"r²SCAN": [-22.7, -23.0, -24.0], "LAK": [-25.1, -25.5, -26.8], "HSE06": [-23.4, -23.8, -24.7]}}, {"nucleus": "⁶⁹Ga of atom 35", "neighbours": "O at 1.81, 1.88, 1.93 and 1.95 Å; H at 2.13 Å; nearest metal Ga at 2.86 Å", "from_the_defect_Å": 2.13, "in_the_perfect_film": "O at 1.80, 1.85, 1.88 and 1.98 Å; nearest metal Ga at 2.89 Å", "moved_from_there_Å": 0.11, "spin_in_s,_p_and_d": {"r²SCAN": "-0.005 -0.004 0.007", "LAK": "-0.005 -0.004 0.006", "HSE06": "-0.005 -0.004 0.007"}, "isotropic_coupling_MHz": {"r²SCAN": -92, "LAK": -87, "HSE06": -99}, "principal_values_MHz": {"r²SCAN": [-87, -93, -95], "LAK": [-81, -89, -90], "HSE06": [-93, -101, -102]}}], "ESR_pattern's_standard_deviation_mT": {"whole": {"r²SCAN": 18.5, "LAK": 18.4, "HSE06": 19.5}, "without_the_nucleus_that_adds_most": {"r²SCAN": 4.3, "LAK": 4.3, "HSE06": 4.4}}, "run_times": ["r²SCAN single point with spin, and hyperfine couplings, in VASP (175 atoms): 2,034 s on 16 vCPUs (Intel Xeon).", "LAK single point with spin, and hyperfine couplings, in VASP (175 atoms): 1,941 s on 16 vCPUs (AMD EPYC).", "HSE06 single point with spin, and hyperfine couplings, in VASP (175 atoms): 2,974 s on 32 vCPUs (AMD EPYC)."]}